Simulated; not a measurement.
{"fragment": "COOH", "formula": "CHO2", "covered_by": "Cl*, 6 in the cell, or 5.6 a nm²", "face": "Rh(211)", "about": "Part of a network of reactions for the thermal atomic layer deposition of Rh on itself. The slab was cut from the crystal at rev-vdW-DF2's lattice (a = 3.811 Å), and is 8.4 Å thick, with its lowest 50% of atoms held. It has (111) terraces three atoms wide, between (100) steps. In rev-vdW-DF2's tests of this slab with Cl, CO and an adatom, a finer k-mesh than the energies' moved an energy of adsorption by up to 0.02 eV (1.3%), a wider cell (where the site was the same) by 0.006 eV (0.4%), and more held layers by 0.03 eV (1.7%), where the percentages are of those energies' mean size. The clean slab has no moment in rev-vdW-DF2, but r²SCAN+rVV10 has a magnetic state that is 2 meV an atom lower, which isn't used.", "method": "Plane-wave PAW DFT in our DFT code. rev-vdW-DF2 made the structures and vibrations, from starts that learned potentials proposed, and r²SCAN+rVV10, optB88-vdW and RPBE are single points on those structures. optB88-vdW is close kin to rev-vdW-DF2, so their agreement shows little. RPBE has no dispersion, so it binds large fragments too weakly, to the slab and to each other. A star marks what is adsorbed. Energies are electronic, with no zero-point energy unless they say so. PET-MAD ran with D3 dispersion. The slab is Rh72, with its lowest 36 atoms held, in a cell of 1.07 nm² by 25 Å, with a dipole correction. Its k-mesh is 2×2 shifted for structures and 3×3 for energies, which are extrapolated from a Gaussian smearing of 0.2 eV. Each energy had a search for lower electronic states. rev-vdW-DF2's also tested for a magnet, and the other methods have spin only where it found one. In a bond or a structure the slab's atoms are marked (s) and the layer's (l), and z is from the slab's highest atom under the layer alone. Atoms count as bonded within 1.22 times the sum of their covalent radii plus 0.1 Å, and hollows of different stacking aren't told apart. Wavenumbers are with the slab held still, so by the reduced mass the stretch of a bond to one of its atoms is too low, by up to about half where that atom is much the lighter. The layer is held still too, so the stretch of a heavy atom's bond to one of its light atoms can be several times too low. The layer's copies are spectators, and whatever the equation names is added to them. Every structure has that same count, which stay whole on the slab but are arranged anew, and its energy is taken against the layer alone, as its own search arranged it, which needn't be the lowest way. What is added can squeeze the spectators into the rest of a small cell, which can cost more than on a wide face at this coverage. Only a metal atom that is added, bare or in a complex, may bond to spectators, and not if one of its ligands is their like. Any other bond to one counts as another species, and so as another step. Whether such a layer would form, or last at a process's temperature, isn't tested here.", "the_layer_alone_in_rev-vdW-DF2": {"copies_by_their_bonds": {"Cl to 3 Rh": 3, "Cl to 2 Rh": 3}}, "known_errors": ["Against 9 binding energies of H, O and small molecules on Ru, Rh and Ir, derived from measurements, the mean absolute error was 0.33 eV (29% of the mean size) in rev-vdW-DF2, 0.49 (43%) in r²SCAN+rVV10, 0.33 (29%) in optB88-vdW and 0.29 (25%) in RPBE. In rev-vdW-DF2, all of them were too strong. RPBE's error is mostly that of NH₃ and two alkanes, which it binds too weakly or not at all. In rev-vdW-DF2, 7 differences between them of over 0.2 eV (0.61 on average) were 25% off, and 100% had the right sign. So rev-vdW-DF2 missed our pass mark (0.2 eV and 25%, with differences under 50% off and 85% right in sign). Trends between faces are barely tested. No measured case had a halogen, a precursor or a large ligand, or was on Mo or a compound.", "That check is of clean faces. Among spectators only two values were checked, water's binding among O on Ru and CO's barrier to burning among O on Rh (with 0.44 of a layer, against the measured 0.5), and the mean absolute error was 0.18 eV (20% of the mean size) in rev-vdW-DF2, 0.33 (37%) in r²SCAN+rVV10, 0.18 (21%) in optB88-vdW and 0.27 (30%) in RPBE. These are too few for a pass.", "A lower arrangement may exist. A fragment that is no step's reactant has seldom had such a start.", "Of 161 random states and tops on covered faces, a search twice as long from another seed found one lower by over 0.1 eV for 29 (18%), by 1.12 eV at most, and only a higher one for 25. It found one for 1 of the 2 that had none.", "In 14 random cases with no spin in the narrower cells, VASP's r²SCAN+rVV10 gave the saddles' heights over their two ends within 0.008 eV of this program's on average (1.0% of their mean size), and 0.04 eV at worst."], "search": "The learned potential PET-MAD relaxed 68 starts, and then 48 changes to the lowest. Some were set aside, as it bonded to a spectator (14 starts); it broke up (3 starts). Another learned potential relaxed the lowest again. DFT relaxed 4 of the proposed structures.", "reaction": "2 H2O(g) + CH4(g) → COOH* + 3.5 H2(g)", "its_energy_eV": {"covered": {"rev-vdW-DF2": 1.69, "r²SCAN+rVV10": 1.75, "optB88-vdW": 1.59, "RPBE": 2.78, "range": "1.19 eV, 61% of their mean size (0.16 eV without RPBE)", "signs": "agree"}, "clean": {"rev-vdW-DF2": 0.97, "r²SCAN+rVV10": 1.05, "optB88-vdW": 0.89, "RPBE": 1.69}}, "rise_from_the_clean_face_eV": {"rev-vdW-DF2": 0.73, "r²SCAN+rVV10": 0.7, "optB88-vdW": 0.7, "RPBE": 1.09, "range": "0.39 eV, 48% of their mean size (0.03 eV without RPBE)", "signs": "agree"}, "in_rev-vdW-DF2": {"bonded": "O to 1 Rh; C to 1 Rh", "bonded_on_the_clean_face": "O to 1 Rh; C to 1 Rh", "bonds_to_the_slab_Å": {"O1–Rh(s)": [2.15], "C2–Rh(s)": [1.98]}, "own_bonds_Å": {"O1–C2": 1.26, "C2–O3": 1.32, "O3–H4": 0.98}, "bader_charge_e": -0.2, "bader_charges_e": {"O1": -1.05, "C2": 1.34, "O3": -1.07, "H4": 0.59}, "work_function_eV": {"the_layer_alone": 5.68, "with_it": 5.86}, "wavenumbers_cm-1": "68 148 151 265 346 478 601 704 1137 1216 1467 3471", "to_the_nearest_spectators_Å": ["H4–Cl(l) 2.66", "O1–Cl(l) 3.35", "O1–Cl(l) 3.55"], "structure_Å": "O1 0.00 0.00 1.78; C2 -0.13 -1.14 1.28; O3 -0.37 -2.15 2.10; H4 -0.44 -2.99 1.59; Rh(s) 0.42 1.20 0.05; Rh(s) 0.08 -1.30 -0.69; Cl(l) -0.13 -5.63 1.73; Cl(l) -3.06 1.24 1.21; Cl(l) 1.92 2.87 0.95"}, "run_times": ["a search for a fragment's layers with the learned potential PET-MAD (90 atoms): 3,252 s on 16 vCPUs (AMD EPYC).", "anneals by molecular dynamics, and relaxations with a learned potential, and not DFT (78 atoms): 102 s on one shared H100.", "relaxations with a learned potential, and not DFT, 2 runs (78 to 82 atoms): 1 s each on one shared H100.", "rev-vdW-DF2 relaxation of a slab in our DFT code, 9 runs (78 to 82 atoms): 57 to 139 s each on 16 vCPUs (AMD EPYC, Intel Xeon).", "rev-vdW-DF2 single point on a slab in our DFT code, with a search for lower electronic states, 3 runs (78 to 82 atoms): 26 to 485 s each on 16 vCPUs (AMD EPYC).", "a search for a fragment's poses with the learned potential PET-MAD (76 atoms): 368 s on 16 vCPUs (AMD EPYC).", "a search for a fragment's poses among spectators with the learned potential PET-MAD (82 atoms): 525 s on 16 vCPUs (AMD EPYC).", "r²SCAN+rVV10 single point on a slab in our DFT code, with a search for lower electronic states, 2 runs (78 to 82 atoms): 249 to 281 s each on 16 vCPUs (AMD EPYC, Intel Xeon).", "optB88-vdW single point on a slab in our DFT code, with a search for lower electronic states, 2 runs (78 to 82 atoms): 74 to 80 s each on 16 vCPUs (AMD EPYC, Intel Xeon).", "RPBE single point on a slab in our DFT code, with a search for lower electronic states, 2 runs (78 to 82 atoms): 60 to 100 s each on 16 vCPUs (AMD EPYC, Intel Xeon).", "rev-vdW-DF2 force constants of an adsorbate by finite differences in our DFT code (82 atoms): 402 s on 16 vCPUs (AMD EPYC)."]}